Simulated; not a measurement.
{"formula": "LaMoFe11", "space_group": "Imm2", "property": "electric field gradients and quadrupole couplings", "method": {"name": "r²SCAN", "program": "dft", "known_error": "In our tests on 74 crystals, none a known magnet or with a U, 83 quadrupole couplings lay typically 10% from the measured ones, but small ones can be far off, and in four salts with nearly degenerate d orbitals Fe's Mössbauer splittings were mostly 1.6 to 3 times too large."}, "notes": ["The gradients are for atoms at rest. Vzz is the tensor's principal value of largest size. A coupling is the size of eQVzz/h, for the isotope's tabulated quadrupole moment Q (Stone, IAEA, INDC(NDS)-0833, 2021). A site's number counts its element's sites in the structure's order.", "The gradients are those of the magnetic state, whose order, uneven filling of the orbitals or slight distortion can give a site a gradient or an asymmetry that the structure's symmetry forbids. Where it makes a site's atoms differ, the largest is given. An NQR line leaves out the hyperfine field of that order, which would split it.", "The remaining notes are on the crystal's structure and ground state.", "r²SCAN puts the magnetic metals Cr, Fe and Co too low in energy beside many of their compounds, so one that has been made can seem unstable, most of all where that element is among its competing phases.", "r²SCAN can give a metal moments that are too large, or that the real one lacks, and can choose the wrong order."], "caution": "Some of these results are doubtful; see the notes after them.", "values": {"sites": {"La": {"Vzz_1e21_V_per_m2": 8.85, "asymmetry": 0.43, "Vzz_axis": "along a", "isotope": "139La", "quadrupole_coupling_size_MHz": 44.1, "highest_NQR_line_MHz": 9.27}, "Mo": {"Vzz_1e21_V_per_m2": 7.47, "asymmetry": 0.73, "isotope": "95Mo", "quadrupole_coupling_size_MHz": 3.97, "highest_NQR_line_MHz": 1.1}, "Fe1": {"Vzz_1e21_V_per_m2": 2.74, "asymmetry": 0.65}, "Fe2": {"Vzz_1e21_V_per_m2": -5.57, "asymmetry": 0.66}, "Fe3": {"Vzz_1e21_V_per_m2": -5.94, "asymmetry": 0.37}, "Fe4": {"Vzz_1e21_V_per_m2": -6.58, "asymmetry": 0.85}, "Fe5": {"Vzz_1e21_V_per_m2": -1.46, "asymmetry": 0.07}, "Fe6": {"Vzz_1e21_V_per_m2": -3.74, "asymmetry": 0.99}}}, "structure": {"cell": {"a": 4.797, "b": 8.664, "c": 8.682}, "sites": [["La", "2a", 0, 0, 0], ["Mo", "2a", 0, 0, 0.3699], ["Fe", "2a", 0, 0, 0.6462], ["Fe", "2b", 0, 0.5, 0.2659], ["Fe", "2b", 0, 0.5, 0.7432], ["Fe", "4d", 0, 0.2764, 0.5088], ["Fe", "4d", 0, 0.3583, 0.008], ["Fe", "8e", 0.2482, 0.2484, 0.7553]], "relaxed_in": "r²SCAN", "starting_structure": "a guess, made by putting other elements into another crystal's structure, and relaxing or resizing it with learned potentials"}, "ground_state": {"method": "r²SCAN", "program": "dft", "energy_above_hull_meV_per_atom": 111, "magnetic_order": "ferrimagnetic"}, "notes_on_the_results": {"notes": ["At Mo, Fe1, Fe2, Fe3, Fe4, Fe5 and Fe6, a coarser mesh of k-points may change the gradient by up to a quarter, or by 0.04 × 10²¹ V/m² where it is small.", "Where the asymmetry is near 1, Vzz's sign and axis say little."]}, "run_times": {"this_property": ["r²SCAN single point with electric field gradients, 2 runs (13 atoms, spin-polarised): 54 s (540 k-points) and 2.0 min (1,215 k-points) on 16 vCPUs (AMD EPYC)."]}}